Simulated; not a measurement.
{"formula": "AgZrVO5", "space_group": "C2/c", "property": "orbital make-up of the electronic states", "method": {"name": "r²SCAN, with Löwdin's projections of the states", "program": "our DFT code", "known_error": "In our tests on 61 crystals, our DFT code and VASP agreed within 0.05 eV on a centre and 1 point on a share nine times in ten, but another choice of orbitals often changes a share by 10 to 60% of itself, and typically moves a centre by 0.1 eV, or by 0.3 for an early metal's d and 0.7 for a metal's p."}, "notes": ["Our DFT code projects the states on free atoms' orbitals, made orthogonal by Löwdin's method, and our own script averages over energy, so counts and shares are approximate.", "A shell's centre is the mean energy of the middle 80% of its filled states, over all its element's atoms, and its marks are the means around their 10% and 90% points. Its count includes its share of the bonds, so a formally empty shell has one too.", "What a shell has below the lowest energy that is counted, as in the 2s bands of N, O and F, is left out, so its count can be short.", "Energies are from the valence-band top, and states are counted down to −12 eV. A shell may have gaps between its marks, so its centre is a mean and needn't be a level. Weight in a distant band can pull a mark far out, and the centre too.", "The shares of the highest filled and the lowest empty state are means over any states that are degenerate with them. Those within 0.3 eV can differ, since a flatter band nearby can outweigh that state.", "The rest of the states lies in shells that aren't named, such as most elements' outer s, or in no orbital, as between the atoms. Most metals' empty p shells aren't projected on, so their neighbours' counts and shares take in part of that weight.", "The remaining notes are on the crystal's structure and ground state.", "r²SCAN puts Cu's and Ag's filled d levels too high, so such a compound's gap is typically 0.8 to 1.5 eV too narrow, and can close."], "values": {"filled_shells": {"Ag 4d": {"electrons_per_atom": 9.9, "centre_eV": -1.35, "lower_mark_eV": -3.1, "upper_mark_eV": -0.3}, "Zr 4d": {"electrons_per_atom": 1.7, "centre_eV": -3.87, "lower_mark_eV": -5.1, "upper_mark_eV": -1.5}, "V 3d": {"electrons_per_atom": 2.9, "centre_eV": -4.36, "lower_mark_eV": -5.1, "upper_mark_eV": -2.6}, "O 2p": {"electrons_per_atom": 4.9, "centre_eV": -3.13, "lower_mark_eV": -4.8, "upper_mark_eV": -1.0}}, "shares_within_0.3_eV_of_the_valence_band_top_percent": {"Ag 4d": 53, "O 2p": 38, "Zr 4d": 2, "V 3d": 2, "the rest": 4}, "shares_within_0.3_eV_of_the_conduction_band_bottom_percent": {"V 3d": 63, "O 2p": 17, "Zr 4d": 16, "Ag 4d": 1, "the rest": 3}, "shares_of_the_highest_filled_state_percent": {"Ag 4d": 50, "O 2p": 44, "Zr 4d": 2, "V 3d": 1, "the rest": 3}, "shares_of_the_lowest_empty_state_percent": {"V 3d": 63, "Zr 4d": 25, "O 2p": 10, "Ag 4d": 1, "the rest": 2}}, "structure": {"cell": {"a": 7.407, "b": 8.914, "c": 7.714, "beta": 114.99}, "sites": [["Ag", "4e", 0, 0.3217, 0.25], ["Zr", "4a", 0, 0, 0], ["V", "4e", 0, 0.6652, 0.25], ["O", "4e", 0, 0.0725, 0.25], ["O", "8f", 0.0757, 0.2216, 0.6152], ["O", "8f", 0.1931, 0.4466, 0.8966]], "relaxed_in": "r²SCAN", "starting_structure": "a calculated one from the Alexandria database"}, "ground_state": {"method": "r²SCAN", "program": "our DFT code", "energy_above_hull_meV_per_atom": 37, "magnetic_order": "none"}, "run_times": {"this_property": ["Our DFT code, r²SCAN single point with density of states (16 atoms, 100 k-points, 968-point k-mesh for the density of states): 29 s on 16 vCPUs (AMD EPYC)."]}}